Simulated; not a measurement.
{"series": "2 La in place of 2 Hf beside it, at the vacancy that O160 leaves in a stack of amorphous HfO₂ on monolayer MoS₂, and in stacks of the same bonding, by the sheet's metal", "what_changes": "the sheet's metal", "about": "These values are gathered from the members' own records, and the series may have further members that aren't given here. A pair of members is compared in the methods that have both. The methods disagree on it if two put it in opposite orders, each by more than any stated margin, and it's otherwise too close to tell if one is within that margin. Signs are counted likewise. A percentage is null where the mean size is within the margin. Agreement between methods doesn't show that they're right.", "quantities": [{"quantity": "the energy that passivation takes up, in eV, with atoms exchanged with their elements and the Fermi level at mid-gap in the material that each member names", "methods_and_checks": [{"for": ["Mo: a vacancy of O, with monolayer MoS₂"], "about": "Plane-wave PAW DFT, with waves that fade out about a cutoff of 510 eV and end at 561, the one k-point (¼, ¼, ¼) and 0.01 eV of Gaussian smearing. The meta-GGA r²SCAN and the screened hybrid HSE06 each relaxed all the atoms, at a fixed lattice. In this stack r²SCAN has rVV10 and HSE06 has D3(BJ), and the others have no dispersion. In the model that corrects for periodic images, the sheet has its bulk crystal's permittivities over one layer's spacing, and a further 0.6 Å of vacuum, with smoothed edges, parts it from the insulator on each side. That width was fitted to the far atoms' potentials in 58 charged states of such stacks with glasses, and in five with h-BN. The learned potential PET-MAD proposed the forms. Each defect is in its lowest held charge, and a group such as OH is whole unless a note says otherwise. A layer's band edges are calculated apart, in the same functional on a k-mesh, and lined up by the potential at its inner atoms. They are the bulk material's, and lack a thin layer's confinement, though a monolayer's are those of the lone sheet. A crystal's have r²SCAN's shift from spin–orbit coupling, which nothing else has, and a glass's lie in the tails of its bands. Against 10 measured activation energies of H₂'s reaction with dangling bonds and of the H's loss, with zero-point terms, HSE06 was 0.35 eV off on average (16% of their size). That missed our marks, but beat predicting no change between like cases. The others' mean misses were: HISS 0.36 eV (17%), r²SCAN 0.39 eV (18%). At the Si and Ge of a channel, its barriers counted from H₂ in the gas were on average 0.33 eV too low (21%), and its energies to free an H atom 0.48 eV too high (18%). Some of the measured barriers count from H₂ dissolved in the oxide, which could move that first error by 0.1 eV (6%) either way. Those are all in Si, SiGe, SiC or SiO₂, and no other material's, passivant's or step's energy was checked. r²SCAN's anharmonic X–H stretches were on average 2.6% from 12 measured ones, some of them on free surfaces. That failed our check, as it did no better between like cases than predicting no change. Against 10 measured levels of dangling bonds at Si and SiC under SiO₂, HSE06 was 0.58 eV off on average (28% of the gap). That failed our check, as it did no better between like cases than predicting no change. On Si its +1/0 levels were on average 0.31 eV too low (28%), and its 0/−1 levels 0.13 eV too high (12%). On SiC those of a C adatom over a second-layer C, which may not be the measured centre, were 2.01 eV too high (62%). Against 46 measured levels of main-group defects in bulk crystals, placed in the middle of such stacks' channels, HSE06 gave a value for 43, and was 0.13 eV off on average (7% of the gap). That missed our marks, but beat predicting no change between like cases. Against 24 measured levels of transition metals placed likewise, HSE06 was 0.18 eV off on average (13% of the gap). That passed our check. Against 9 measured levels in insulators, which are less surely assigned, HSE06 gave a value for 7, and was 0.54 eV off on average (8% of the insulator's calculated gap), mostly too low. That missed our marks, but beat predicting no change between like cases. Against 36 measured valence offsets at insulators, HSE06 was 0.73 eV off on average (36% of their size), mostly too low. That missed our marks, but beat predicting no change between like cases. HSE06's isotropic hyperfine couplings were a median of 22% from 9 measured ones. That missed our marks, but beat predicting no change between like cases."}, {"for": ["W: a vacancy of O, with monolayer WS₂"], "about": "Plane-wave PAW DFT, with waves that fade out about a cutoff of 510 eV and end at 561, the one k-point (¼, ¼, ¼) and 0.01 eV of Gaussian smearing. The meta-GGA r²SCAN and the screened hybrid HSE06 each relaxed all the atoms, at a fixed lattice. In this stack r²SCAN has rVV10 and HSE06 has D3(BJ), and the others have no dispersion. In the model that corrects for periodic images, the sheet has its bulk crystal's permittivities over one layer's spacing, and a further 0.6 Å of vacuum, with smoothed edges, parts it from the insulator on each side. That width was fitted to the far atoms' potentials in 58 charged states of such stacks with glasses, and in five with h-BN. The learned potential PET-MAD proposed the forms. Each defect is in its lowest held charge, and a group such as OH is whole unless a note says otherwise. A layer's band edges are calculated apart, in the same functional on a k-mesh, and lined up by the potential at its inner atoms. They are the bulk material's, and lack a thin layer's confinement, though a monolayer's are those of the lone sheet. A crystal's have r²SCAN's shift from spin–orbit coupling, which nothing else has, and a glass's lie in the tails of its bands. Against 10 measured activation energies of H₂'s reaction with dangling bonds and of the H's loss, with zero-point terms, HSE06 was 0.35 eV off on average (16% of their size). That missed our marks, but beat predicting no change between like cases. The others' mean misses were: HISS 0.36 eV (17%), r²SCAN 0.39 eV (18%). At the Si and Ge of a channel, its barriers counted from H₂ in the gas were on average 0.33 eV too low (21%), and its energies to free an H atom 0.48 eV too high (18%). Some of the measured barriers count from H₂ dissolved in the oxide, which could move that first error by 0.1 eV (6%) either way. Those are all in Si, SiGe, SiC or SiO₂, and no other material's, passivant's or step's energy was checked. r²SCAN's anharmonic X–H stretches were on average 2.6% from 12 measured ones, some of them on free surfaces. That failed our check, as it did no better between like cases than predicting no change. Against 10 measured levels of dangling bonds at Si and SiC under SiO₂, HSE06 was 0.58 eV off on average (28% of the gap). That failed our check, as it did no better between like cases than predicting no change. On Si its +1/0 levels were on average 0.31 eV too low (28%), and its 0/−1 levels 0.13 eV too high (12%). On SiC those of a C adatom over a second-layer C, which may not be the measured centre, were 2.01 eV too high (62%). Against 46 measured levels of main-group defects in bulk crystals, placed in the middle of such stacks' channels, HSE06 gave a value for 43, and was 0.13 eV off on average (7% of the gap). That missed our marks, but beat predicting no change between like cases. Against 24 measured levels of transition metals placed likewise, HSE06 was 0.18 eV off on average (13% of the gap). That passed our check. Against 9 measured levels in insulators, which are less surely assigned, HSE06 gave a value for 7, and was 0.54 eV off on average (8% of the insulator's calculated gap), mostly too low. That missed our marks, but beat predicting no change between like cases. Against 36 measured valence offsets at insulators, HSE06 was 0.73 eV off on average (36% of their size), mostly too low. That missed our marks, but beat predicting no change between like cases. HSE06's isotropic hyperfine couplings were a median of 22% from 9 measured ones. That missed our marks, but beat predicting no change between like cases."}], "members": [{"member": "Mo: a vacancy of O, with monolayer MoS₂", "note": "At mid-gap HSE06 has the charge +2 when bare, and 0 with the passivant. Bare: In HSE06's charge +2 every held start rebonded, so that the defect left the site at which it was made, or spread into the glass. A level to a charge that stayed includes that rearrangement, which needn't be undone when the carrier returns. Bare: In HSE06's charge 0 a neighbouring S has moved into the vacant site and left its own, which makes another defect. So a level between such a charge and another joins two different defects. Bare: In HSE06's charge 0 the whole sheet has slid along the film, as only so small a cell allows. That is in its energy. With the passivant: In HSE06's charge +1 every held start rebonded, so that the defect left the site at which it was made, or spread into the glass. A level to a charge that stayed includes that rearrangement, which needn't be undone when the carrier returns. With the passivant: In r²SCAN charge +2 lies 1.17 eV lower, by its relaxation alone, once the defect has moved to a site nearby, which isn't counted here. With the passivant: In r²SCAN charge 0 lies 0.30 eV lower, by its relaxation alone, once the defect has moved to a site nearby, which isn't counted here. With the passivant: In HSE06's charge +1 the whole sheet has slid along the film, as only so small a cell allows. That is in its energy. With the passivant: In HSE06's charge +2 the stack's own anions have bonded to each other (O143–O174), which takes two holes. A level that makes such a bond may be the stack's own, and the search reaches it beside only some defects.", "HSE06": 2.22, "HISS": 3.25, "r²SCAN": 2.19}, {"member": "W: a vacancy of O, with monolayer WS₂", "note": "At mid-gap HSE06 has the charge +2 when bare, and 0 with the passivant. Bare: In HSE06's charge +2 every held start rebonded, so that the defect left the site at which it was made, or spread into the glass. A level to a charge that stayed includes that rearrangement, which needn't be undone when the carrier returns. With the passivant: In r²SCAN charge +2 lies 1.09 eV lower, by its relaxation alone, once the defect has moved to a site nearby, which isn't counted here. With the passivant: In r²SCAN charge 0 lies 0.33 eV lower, by its relaxation alone, once the defect has moved to a site nearby, which isn't counted here. With the passivant: In HSE06's charge +2 the stack's own anions have bonded to each other (O143–O174), which takes two holes. A level that makes such a bond may be the stack's own, and the search reaches it beside only some defects.", "HSE06": 1.41, "HISS": 2.35, "r²SCAN": 1.5}], "agreement": {"margin": 0.05, "all methods": {"on_each_member's_sign": {"agree": 2, "disagree": 0}, "on_each_pair's_order": {"agree": 1, "disagree": 0}}, "HISS against HSE06": {"on_each_member's_sign": {"agree": 2, "disagree": 0}, "on_each_pair's_order": {"agree": 1, "disagree": 0}, "mean_difference": 0.985, "mean_absolute_difference_as_percent_of_the_mean_size": 54.3, "mean_absolute_difference_in_changes_between_members_as_percent_of_their_mean_size": 11.1}, "r²SCAN against HSE06": {"on_each_member's_sign": {"agree": 2, "disagree": 0}, "on_each_pair's_order": {"agree": 1, "disagree": 0}, "mean_difference": 0.03, "mean_absolute_difference_as_percent_of_the_mean_size": 3.3, "mean_absolute_difference_in_changes_between_members_as_percent_of_their_mean_size": 14.8}}}, {"quantity": "the level +2/+1 with the passivant, in eV over the valence edge of the material that each member names", "methods_and_checks": [{"for": ["Mo: a vacancy of O, with monolayer MoS₂"], "about": "Plane-wave PAW DFT, with waves that fade out about a cutoff of 510 eV and end at 561, the one k-point (¼, ¼, ¼) and 0.01 eV of Gaussian smearing. The meta-GGA r²SCAN and the screened hybrid HSE06 each relaxed all the atoms, at a fixed lattice. In this stack r²SCAN has rVV10 and HSE06 has D3(BJ), and the others have no dispersion. In the model that corrects for periodic images, the sheet has its bulk crystal's permittivities over one layer's spacing, and a further 0.6 Å of vacuum, with smoothed edges, parts it from the insulator on each side. That width was fitted to the far atoms' potentials in 58 charged states of such stacks with glasses, and in five with h-BN. The learned potential PET-MAD proposed the forms. Each defect is in its lowest held charge, and a group such as OH is whole unless a note says otherwise. A layer's band edges are calculated apart, in the same functional on a k-mesh, and lined up by the potential at its inner atoms. They are the bulk material's, and lack a thin layer's confinement, though a monolayer's are those of the lone sheet. A crystal's have r²SCAN's shift from spin–orbit coupling, which nothing else has, and a glass's lie in the tails of its bands. Against 10 measured activation energies of H₂'s reaction with dangling bonds and of the H's loss, with zero-point terms, HSE06 was 0.35 eV off on average (16% of their size). That missed our marks, but beat predicting no change between like cases. The others' mean misses were: HISS 0.36 eV (17%), r²SCAN 0.39 eV (18%). At the Si and Ge of a channel, its barriers counted from H₂ in the gas were on average 0.33 eV too low (21%), and its energies to free an H atom 0.48 eV too high (18%). Some of the measured barriers count from H₂ dissolved in the oxide, which could move that first error by 0.1 eV (6%) either way. Those are all in Si, SiGe, SiC or SiO₂, and no other material's, passivant's or step's energy was checked. r²SCAN's anharmonic X–H stretches were on average 2.6% from 12 measured ones, some of them on free surfaces. That failed our check, as it did no better between like cases than predicting no change. Against 10 measured levels of dangling bonds at Si and SiC under SiO₂, HSE06 was 0.58 eV off on average (28% of the gap). That failed our check, as it did no better between like cases than predicting no change. On Si its +1/0 levels were on average 0.31 eV too low (28%), and its 0/−1 levels 0.13 eV too high (12%). On SiC those of a C adatom over a second-layer C, which may not be the measured centre, were 2.01 eV too high (62%). Against 46 measured levels of main-group defects in bulk crystals, placed in the middle of such stacks' channels, HSE06 gave a value for 43, and was 0.13 eV off on average (7% of the gap). That missed our marks, but beat predicting no change between like cases. Against 24 measured levels of transition metals placed likewise, HSE06 was 0.18 eV off on average (13% of the gap). That passed our check. Against 9 measured levels in insulators, which are less surely assigned, HSE06 gave a value for 7, and was 0.54 eV off on average (8% of the insulator's calculated gap), mostly too low. That missed our marks, but beat predicting no change between like cases. Against 36 measured valence offsets at insulators, HSE06 was 0.73 eV off on average (36% of their size), mostly too low. That missed our marks, but beat predicting no change between like cases. HSE06's isotropic hyperfine couplings were a median of 22% from 9 measured ones. That missed our marks, but beat predicting no change between like cases."}, {"for": ["W: a vacancy of O, with monolayer WS₂"], "about": "Plane-wave PAW DFT, with waves that fade out about a cutoff of 510 eV and end at 561, the one k-point (¼, ¼, ¼) and 0.01 eV of Gaussian smearing. The meta-GGA r²SCAN and the screened hybrid HSE06 each relaxed all the atoms, at a fixed lattice. In this stack r²SCAN has rVV10 and HSE06 has D3(BJ), and the others have no dispersion. In the model that corrects for periodic images, the sheet has its bulk crystal's permittivities over one layer's spacing, and a further 0.6 Å of vacuum, with smoothed edges, parts it from the insulator on each side. That width was fitted to the far atoms' potentials in 58 charged states of such stacks with glasses, and in five with h-BN. The learned potential PET-MAD proposed the forms. Each defect is in its lowest held charge, and a group such as OH is whole unless a note says otherwise. A layer's band edges are calculated apart, in the same functional on a k-mesh, and lined up by the potential at its inner atoms. They are the bulk material's, and lack a thin layer's confinement, though a monolayer's are those of the lone sheet. A crystal's have r²SCAN's shift from spin–orbit coupling, which nothing else has, and a glass's lie in the tails of its bands. Against 10 measured activation energies of H₂'s reaction with dangling bonds and of the H's loss, with zero-point terms, HSE06 was 0.35 eV off on average (16% of their size). That missed our marks, but beat predicting no change between like cases. The others' mean misses were: HISS 0.36 eV (17%), r²SCAN 0.39 eV (18%). At the Si and Ge of a channel, its barriers counted from H₂ in the gas were on average 0.33 eV too low (21%), and its energies to free an H atom 0.48 eV too high (18%). Some of the measured barriers count from H₂ dissolved in the oxide, which could move that first error by 0.1 eV (6%) either way. Those are all in Si, SiGe, SiC or SiO₂, and no other material's, passivant's or step's energy was checked. r²SCAN's anharmonic X–H stretches were on average 2.6% from 12 measured ones, some of them on free surfaces. That failed our check, as it did no better between like cases than predicting no change. Against 10 measured levels of dangling bonds at Si and SiC under SiO₂, HSE06 was 0.58 eV off on average (28% of the gap). That failed our check, as it did no better between like cases than predicting no change. On Si its +1/0 levels were on average 0.31 eV too low (28%), and its 0/−1 levels 0.13 eV too high (12%). On SiC those of a C adatom over a second-layer C, which may not be the measured centre, were 2.01 eV too high (62%). Against 46 measured levels of main-group defects in bulk crystals, placed in the middle of such stacks' channels, HSE06 gave a value for 43, and was 0.13 eV off on average (7% of the gap). That missed our marks, but beat predicting no change between like cases. Against 24 measured levels of transition metals placed likewise, HSE06 was 0.18 eV off on average (13% of the gap). That passed our check. Against 9 measured levels in insulators, which are less surely assigned, HSE06 gave a value for 7, and was 0.54 eV off on average (8% of the insulator's calculated gap), mostly too low. That missed our marks, but beat predicting no change between like cases. Against 36 measured valence offsets at insulators, HSE06 was 0.73 eV off on average (36% of their size), mostly too low. That missed our marks, but beat predicting no change between like cases. HSE06's isotropic hyperfine couplings were a median of 22% from 9 measured ones. That missed our marks, but beat predicting no change between like cases."}], "members": [{"member": "Mo: a vacancy of O, with monolayer MoS₂", "note": "Bare: In HSE06's charge +2 every held start rebonded, so that the defect left the site at which it was made, or spread into the glass. A level to a charge that stayed includes that rearrangement, which needn't be undone when the carrier returns. Bare: In HSE06's charge 0 a neighbouring S has moved into the vacant site and left its own, which makes another defect. So a level between such a charge and another joins two different defects. Bare: In HSE06's charge 0 the whole sheet has slid along the film, as only so small a cell allows. That is in its energy. With the passivant: In HSE06's charge +1 every held start rebonded, so that the defect left the site at which it was made, or spread into the glass. A level to a charge that stayed includes that rearrangement, which needn't be undone when the carrier returns. With the passivant: In r²SCAN charge +2 lies 1.17 eV lower, by its relaxation alone, once the defect has moved to a site nearby, which isn't counted here. With the passivant: In r²SCAN charge 0 lies 0.30 eV lower, by its relaxation alone, once the defect has moved to a site nearby, which isn't counted here. With the passivant: In HSE06's charge +1 the whole sheet has slid along the film, as only so small a cell allows. That is in its energy. With the passivant: In HSE06's charge +2 the stack's own anions have bonded to each other (O143–O174), which takes two holes. A level that makes such a bond may be the stack's own, and the search reaches it beside only some defects.", "HSE06": 0.49, "HISS": 0.78, "TASK": -0.4, "r²SCAN": -0.05}, {"member": "W: a vacancy of O, with monolayer WS₂", "note": "In HSE06 these two charges are never the lowest together. Bare: In HSE06's charge +2 every held start rebonded, so that the defect left the site at which it was made, or spread into the glass. A level to a charge that stayed includes that rearrangement, which needn't be undone when the carrier returns. With the passivant: In r²SCAN charge +2 lies 1.09 eV lower, by its relaxation alone, once the defect has moved to a site nearby, which isn't counted here. With the passivant: In r²SCAN charge 0 lies 0.33 eV lower, by its relaxation alone, once the defect has moved to a site nearby, which isn't counted here. With the passivant: In HSE06's charge +2 the stack's own anions have bonded to each other (O143–O174), which takes two holes. A level that makes such a bond may be the stack's own, and the search reaches it beside only some defects.", "HSE06": 0.69, "HISS": 0.85, "TASK": 0.34, "r²SCAN": 0.2}], "agreement": {"margin": 0.05, "HISS against HSE06": {"on_each_member's_sign": {"agree": 2, "disagree": 0}, "on_each_pair's_order": {"agree": 1, "disagree": 0}, "mean_difference": 0.225, "mean_absolute_difference_as_percent_of_the_mean_size": 38.1, "mean_absolute_difference_in_changes_between_members_as_percent_of_their_mean_size": 65.0}, "TASK against HSE06": {"on_each_member's_sign": {"agree": 1, "disagree": 1}, "on_each_pair's_order": {"agree": 1, "disagree": 0}, "mean_difference": -0.62, "mean_absolute_difference_as_percent_of_the_mean_size": 105.1, "mean_absolute_difference_in_changes_between_members_as_percent_of_their_mean_size": 270.0}, "r²SCAN against HSE06": {"on_each_member's_sign": {"agree": 1, "disagree": 0, "too_close_to_tell": 1}, "on_each_pair's_order": {"agree": 1, "disagree": 0}, "mean_difference": -0.515, "mean_absolute_difference_as_percent_of_the_mean_size": 87.3, "mean_absolute_difference_in_changes_between_members_as_percent_of_their_mean_size": 25.0}}}, {"quantity": "the level +1/0 with the passivant, in eV over the valence edge of the material that each member names", "methods_and_checks": [{"for": ["Mo: a vacancy of O, with monolayer MoS₂"], "about": "Plane-wave PAW DFT, with waves that fade out about a cutoff of 510 eV and end at 561, the one k-point (¼, ¼, ¼) and 0.01 eV of Gaussian smearing. The meta-GGA r²SCAN and the screened hybrid HSE06 each relaxed all the atoms, at a fixed lattice. In this stack r²SCAN has rVV10 and HSE06 has D3(BJ), and the others have no dispersion. In the model that corrects for periodic images, the sheet has its bulk crystal's permittivities over one layer's spacing, and a further 0.6 Å of vacuum, with smoothed edges, parts it from the insulator on each side. That width was fitted to the far atoms' potentials in 58 charged states of such stacks with glasses, and in five with h-BN. The learned potential PET-MAD proposed the forms. Each defect is in its lowest held charge, and a group such as OH is whole unless a note says otherwise. A layer's band edges are calculated apart, in the same functional on a k-mesh, and lined up by the potential at its inner atoms. They are the bulk material's, and lack a thin layer's confinement, though a monolayer's are those of the lone sheet. A crystal's have r²SCAN's shift from spin–orbit coupling, which nothing else has, and a glass's lie in the tails of its bands. Against 10 measured activation energies of H₂'s reaction with dangling bonds and of the H's loss, with zero-point terms, HSE06 was 0.35 eV off on average (16% of their size). That missed our marks, but beat predicting no change between like cases. The others' mean misses were: HISS 0.36 eV (17%), r²SCAN 0.39 eV (18%). At the Si and Ge of a channel, its barriers counted from H₂ in the gas were on average 0.33 eV too low (21%), and its energies to free an H atom 0.48 eV too high (18%). Some of the measured barriers count from H₂ dissolved in the oxide, which could move that first error by 0.1 eV (6%) either way. Those are all in Si, SiGe, SiC or SiO₂, and no other material's, passivant's or step's energy was checked. r²SCAN's anharmonic X–H stretches were on average 2.6% from 12 measured ones, some of them on free surfaces. That failed our check, as it did no better between like cases than predicting no change. Against 10 measured levels of dangling bonds at Si and SiC under SiO₂, HSE06 was 0.58 eV off on average (28% of the gap). That failed our check, as it did no better between like cases than predicting no change. On Si its +1/0 levels were on average 0.31 eV too low (28%), and its 0/−1 levels 0.13 eV too high (12%). On SiC those of a C adatom over a second-layer C, which may not be the measured centre, were 2.01 eV too high (62%). Against 46 measured levels of main-group defects in bulk crystals, placed in the middle of such stacks' channels, HSE06 gave a value for 43, and was 0.13 eV off on average (7% of the gap). That missed our marks, but beat predicting no change between like cases. Against 24 measured levels of transition metals placed likewise, HSE06 was 0.18 eV off on average (13% of the gap). That passed our check. Against 9 measured levels in insulators, which are less surely assigned, HSE06 gave a value for 7, and was 0.54 eV off on average (8% of the insulator's calculated gap), mostly too low. That missed our marks, but beat predicting no change between like cases. Against 36 measured valence offsets at insulators, HSE06 was 0.73 eV off on average (36% of their size), mostly too low. That missed our marks, but beat predicting no change between like cases. HSE06's isotropic hyperfine couplings were a median of 22% from 9 measured ones. That missed our marks, but beat predicting no change between like cases."}, {"for": ["W: a vacancy of O, with monolayer WS₂"], "about": "Plane-wave PAW DFT, with waves that fade out about a cutoff of 510 eV and end at 561, the one k-point (¼, ¼, ¼) and 0.01 eV of Gaussian smearing. The meta-GGA r²SCAN and the screened hybrid HSE06 each relaxed all the atoms, at a fixed lattice. In this stack r²SCAN has rVV10 and HSE06 has D3(BJ), and the others have no dispersion. In the model that corrects for periodic images, the sheet has its bulk crystal's permittivities over one layer's spacing, and a further 0.6 Å of vacuum, with smoothed edges, parts it from the insulator on each side. That width was fitted to the far atoms' potentials in 58 charged states of such stacks with glasses, and in five with h-BN. The learned potential PET-MAD proposed the forms. Each defect is in its lowest held charge, and a group such as OH is whole unless a note says otherwise. A layer's band edges are calculated apart, in the same functional on a k-mesh, and lined up by the potential at its inner atoms. They are the bulk material's, and lack a thin layer's confinement, though a monolayer's are those of the lone sheet. A crystal's have r²SCAN's shift from spin–orbit coupling, which nothing else has, and a glass's lie in the tails of its bands. Against 10 measured activation energies of H₂'s reaction with dangling bonds and of the H's loss, with zero-point terms, HSE06 was 0.35 eV off on average (16% of their size). That missed our marks, but beat predicting no change between like cases. The others' mean misses were: HISS 0.36 eV (17%), r²SCAN 0.39 eV (18%). At the Si and Ge of a channel, its barriers counted from H₂ in the gas were on average 0.33 eV too low (21%), and its energies to free an H atom 0.48 eV too high (18%). Some of the measured barriers count from H₂ dissolved in the oxide, which could move that first error by 0.1 eV (6%) either way. Those are all in Si, SiGe, SiC or SiO₂, and no other material's, passivant's or step's energy was checked. r²SCAN's anharmonic X–H stretches were on average 2.6% from 12 measured ones, some of them on free surfaces. That failed our check, as it did no better between like cases than predicting no change. Against 10 measured levels of dangling bonds at Si and SiC under SiO₂, HSE06 was 0.58 eV off on average (28% of the gap). That failed our check, as it did no better between like cases than predicting no change. On Si its +1/0 levels were on average 0.31 eV too low (28%), and its 0/−1 levels 0.13 eV too high (12%). On SiC those of a C adatom over a second-layer C, which may not be the measured centre, were 2.01 eV too high (62%). Against 46 measured levels of main-group defects in bulk crystals, placed in the middle of such stacks' channels, HSE06 gave a value for 43, and was 0.13 eV off on average (7% of the gap). That missed our marks, but beat predicting no change between like cases. Against 24 measured levels of transition metals placed likewise, HSE06 was 0.18 eV off on average (13% of the gap). That passed our check. Against 9 measured levels in insulators, which are less surely assigned, HSE06 gave a value for 7, and was 0.54 eV off on average (8% of the insulator's calculated gap), mostly too low. That missed our marks, but beat predicting no change between like cases. Against 36 measured valence offsets at insulators, HSE06 was 0.73 eV off on average (36% of their size), mostly too low. That missed our marks, but beat predicting no change between like cases. HSE06's isotropic hyperfine couplings were a median of 22% from 9 measured ones. That missed our marks, but beat predicting no change between like cases."}], "members": [{"member": "Mo: a vacancy of O, with monolayer MoS₂", "note": "Bare: In HSE06's charge +2 every held start rebonded, so that the defect left the site at which it was made, or spread into the glass. A level to a charge that stayed includes that rearrangement, which needn't be undone when the carrier returns. Bare: In HSE06's charge 0 a neighbouring S has moved into the vacant site and left its own, which makes another defect. So a level between such a charge and another joins two different defects. Bare: In HSE06's charge 0 the whole sheet has slid along the film, as only so small a cell allows. That is in its energy. With the passivant: In HSE06's charge +1 every held start rebonded, so that the defect left the site at which it was made, or spread into the glass. A level to a charge that stayed includes that rearrangement, which needn't be undone when the carrier returns. With the passivant: In r²SCAN charge +2 lies 1.17 eV lower, by its relaxation alone, once the defect has moved to a site nearby, which isn't counted here. With the passivant: In r²SCAN charge 0 lies 0.30 eV lower, by its relaxation alone, once the defect has moved to a site nearby, which isn't counted here. With the passivant: In HSE06's charge +1 the whole sheet has slid along the film, as only so small a cell allows. That is in its energy. With the passivant: In HSE06's charge +2 the stack's own anions have bonded to each other (O143–O174), which takes two holes. A level that makes such a bond may be the stack's own, and the search reaches it beside only some defects.", "HSE06": 0.54, "HISS": 0.36, "TASK": 0.83, "r²SCAN": 0.26}, {"member": "W: a vacancy of O, with monolayer WS₂", "note": "In HSE06 these two charges are never the lowest together. Bare: In HSE06's charge +2 every held start rebonded, so that the defect left the site at which it was made, or spread into the glass. A level to a charge that stayed includes that rearrangement, which needn't be undone when the carrier returns. With the passivant: In r²SCAN charge +2 lies 1.09 eV lower, by its relaxation alone, once the defect has moved to a site nearby, which isn't counted here. With the passivant: In r²SCAN charge 0 lies 0.33 eV lower, by its relaxation alone, once the defect has moved to a site nearby, which isn't counted here. With the passivant: In HSE06's charge +2 the stack's own anions have bonded to each other (O143–O174), which takes two holes. A level that makes such a bond may be the stack's own, and the search reaches it beside only some defects.", "HSE06": -0.54, "HISS": -0.62, "TASK": -0.63, "r²SCAN": -0.72}], "agreement": {"margin": 0.05, "HISS against HSE06": {"on_each_member's_sign": {"agree": 2, "disagree": 0}, "on_each_pair's_order": {"agree": 1, "disagree": 0}, "mean_difference": -0.13, "mean_absolute_difference_as_percent_of_the_mean_size": 24.1, "mean_absolute_difference_in_changes_between_members_as_percent_of_their_mean_size": 9.3}, "TASK against HSE06": {"on_each_member's_sign": {"agree": 2, "disagree": 0}, "on_each_pair's_order": {"agree": 1, "disagree": 0}, "mean_difference": 0.1, "mean_absolute_difference_as_percent_of_the_mean_size": 35.2, "mean_absolute_difference_in_changes_between_members_as_percent_of_their_mean_size": 35.2}, "r²SCAN against HSE06": {"on_each_member's_sign": {"agree": 2, "disagree": 0}, "on_each_pair's_order": {"agree": 1, "disagree": 0}, "mean_difference": -0.23, "mean_absolute_difference_as_percent_of_the_mean_size": 42.6, "mean_absolute_difference_in_changes_between_members_as_percent_of_their_mean_size": 9.3}}}]}